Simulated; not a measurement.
{"formula": "Ca2Ni2Zn3", "space_group": "C2/m", "property": "electric field gradients and quadrupole couplings", "method": {"name": "r²SCAN", "program": "our DFT code", "known_error": "In our tests on 74 crystals, 83 quadrupole couplings of various elements lay typically 10% from the measured ones, and within 25% four times in five, though small ones can be far off."}, "notes": ["The gradients are for atoms at rest. Vzz is the tensor's principal value of largest size. A coupling is the size of eQVzz/h, for the isotope's tabulated quadrupole moment Q (Stone, IAEA, INDC(NDS)-0833, 2021). A site's number counts its element's sites in the structure's order.", "The gradient at Ni is less sure than the known error says. In our repeats of gradients over 0.3 × 10²¹ V/m² that passed our other checks, our DFT code's and VASP's sizes differed by over a quarter at 17 of 48 sites of Ni and 12 of 44 of Ir, against 4% of all others."], "caution": "Some of these results are doubtful; see the notes after them.", "values": {"sites": {"Ca": {"Vzz_1e21_V_per_m2": -3.15, "asymmetry": 0.49, "isotope": "43Ca", "quadrupole_coupling_size_MHz": 3.11, "highest_NQR_line_MHz": 0.65}, "Ni": {"Vzz_1e21_V_per_m2": 4.09, "asymmetry": 0.67, "isotope": "61Ni", "quadrupole_coupling_size_MHz": 16.0, "highest_NQR_line_MHz": 8.58}, "Zn1": {"Vzz_1e21_V_per_m2": 7.69, "asymmetry": 0.41, "Vzz_axis": "at 89° to its shortest bond (to Ni)", "isotope": "67Zn", "quadrupole_coupling_size_MHz": 22.7, "highest_NQR_line_MHz": 6.6}, "Zn2": {"Vzz_1e21_V_per_m2": 5.65, "asymmetry": 0.44, "Vzz_axis": "at 73° to its shortest bond (to Ni)", "isotope": "67Zn", "quadrupole_coupling_size_MHz": 16.7, "highest_NQR_line_MHz": 4.83}}}, "structure": {"cell": {"a": 10.207, "b": 3.984, "c": 7.003, "beta": 117.89}, "sites": [["Ca", "4i", 0.3625, 0, 0.2319], ["Ni", "4i", 0.3758, 0, 0.8043], ["Zn", "2a", 0, 0, 0], ["Zn", "4i", 0.156, 0, 0.4315]], "relaxed_in": "r²SCAN", "starting_structure": "a calculated one from the Open Quantum Materials Database"}, "ground_state": {"method": "r²SCAN", "program": "our DFT code", "energy_above_hull_meV_per_atom": 0, "magnetic_order": "none"}, "notes_on_the_results": {"notes": ["At Ca and Ni, a coarser mesh of k-points may change the gradient by up to a quarter, or by 0.04 × 10²¹ V/m² where it is small."]}, "run_times": {"this_property": ["Our DFT code, r²SCAN single point with electric field gradients, 2 runs (7 atoms): 22 s (1,536 k-points) and 39 s (3,240 k-points) on 16 vCPUs (AMD EPYC)."]}}